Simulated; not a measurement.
{"formula": "Pb3SnBr8", "space_group": "R-3m", "property": "relaxed structure and formation energy", "method": {"name": "r²SCAN+rVV10", "program": "dft", "known_error": "On layered crystals in our tests, it missed measured formation enthalpies by 0.08 eV per atom and volumes by 1.9% on average. Its competing phases and elements may have used any of our builds. Put on one zero, their energies agreed within 0.13 meV per atom in nine of ten, but about one magnetic run in fifty ended in another state."}, "notes": ["A learned potential took the relaxation's first steps, and DFT finished it. No distortion of lower symmetry was looked for, except any that an order of spins or orbitals brings, so the crystal may be unstable against one.", "The values with spin–orbit coupling rest on a further run, with no atom moved. All the others leave it out. In our tests on four compounds of Pb, formation energies lay 0.12 eV per atom below measured enthalpies on average without the coupling, and 0.03 below with it.", "The hull is built from a list of measured and predicted phases of these elements, in the same method. Most of those were relaxed by a learned potential and then loosely by DFT, which in a few left the potential's cell as it was.", "Without spin–orbit coupling, which lowers free atoms of Tl, Pb, Bi and Po, the cohesive energy is too high.", "A label such as Br1 counts that element's sites, in the structure's order.", "The formation energy is relative to fcc Pb, grey Sn and solid Br₂.", "Our list of phases has no other structure of this formula, so none was compared.", "Without spin–orbit coupling, the gap in r²SCAN+rVV10 of a halide of Tl or Pb is typically about 10% too narrow.", "With spin–orbit coupling a gap in r²SCAN+rVV10 is usually too narrow, so it needn't be nearer the real one than the gap without."], "values": {"formation_energy_eV_per_atom": -0.956, "energy_above_hull_meV_per_atom": 43, "cohesive_energy_eV_per_atom": 3.01, "band_gap_eV": 2.39, "gap_is_direct": false, "least_direct_gap_eV": 2.45, "density_g_per_cm3": 5.48, "volume_Å3_per_atom": 34.86, "magnetic_order": "none", "formation_energy_with_spin_orbit_eV_per_atom": -0.882, "band_gap_with_spin_orbit_eV": 2.01, "least_direct_gap_with_spin_orbit_eV": 2.05, "dimensions_of_bonding": 2, "is_polar": false, "nearest_neighbours_Å": {"Sn–Br": 3.0, "Pb–Br": 3.03}, "neighbours": {"Pb": "6 Br (2 at 3.03 and 4 at 3.04 Å) [PbBr₆ octahedron, angles 86 to 94°]", "Sn": "6 Br at 3.00 Å [SnBr₆ octahedron]", "Br1": "3 Pb at 3.03 Å", "Br2": "1 Sn at 3.00 Å and 2 Pb at 3.04 Å"}, "lowest_mixture_of_other_formulas": [{"formula": "PbBr2", "space_group": "Pnma", "share_of_atoms": 0.75, "formation_energy_eV_per_atom": -1.055, "structure_is_from": "the Materials Project"}, {"formula": "SnBr2", "space_group": "Pnma", "share_of_atoms": 0.25, "formation_energy_eV_per_atom": -0.832, "structure_is_from": "the Materials Project"}], "energy_above_that_mixture_meV_per_atom": 43}, "structure": {"cell": {"a": 8.802, "c": 18.705}, "sites": [["Pb", "9d", 0.5, 0, 0.5], ["Sn", "3b", 0, 0, 0.5], ["Br", "6c", 0, 0, 0.2553], ["Br", "18h", 0.1645, 0.8355, 0.5882]], "relaxed_in": "r²SCAN+rVV10", "before_relaxation": {"source": "a calculated one from the Alexandria database", "space_group": "R-3m", "cell": {"a": 8.932, "c": 20.354}, "sites": [["Pb", "9d", 0.5, 0, 0.5], ["Sn", "3b", 0, 0, 0.5], ["Br", "6c", 0, 0, 0.2487], ["Br", "18h", 0.1645, 0.8355, 0.5814]]}}, "notes_on_the_results": {"notes": ["Through its 6 Br, Pb shares edges with 4 Pb and 2 Sn. Through its 6 Br, Sn shares edges with 6 Pb.", "The strongest bonds, judged by their lengths, form layers, and the shortest contact between those is Br–Br at 3.86 Å.", "No moments survive from a start with parallel spins.", "The band gap is indirect, from the zone-boundary point k = (0, 0.5, 1) to the zone-boundary point k = (0, 0, 1.5). The least direct gap lies at the zone-boundary point k = (0, 0, 1.5). Here k is in the reciprocal axes of the conventional cell."]}, "run_times": {"relaxation_and_ground_state": ["The learned potential PET-MAD, first guess at the structure, which DFT may not use (12 atoms): 9 s on 4 vCPUs (Intel Xeon).", "r²SCAN+rVV10 single point, 2 runs (12 atoms, 3×3×3 k-mesh): 12 s and 13 s (spin-polarised) on 4 vCPUs (Intel Xeon).", "r²SCAN+rVV10 relaxation (12 atoms, 3×3×3 k-mesh, 6 steps): 15 s on 4 vCPUs (AMD EPYC).", "r²SCAN+rVV10 relaxation (12 atoms, 98 k-points, 2 steps): 7 s on 16 vCPUs (AMD EPYC).", "r²SCAN+rVV10 single point with band energies, 2 runs (12 atoms, 3×3×3 k-mesh): 4 s (bands at 36 k-points) and 4 s (bands at 28 k-points) on 16 vCPUs (AMD EPYC).", "r²SCAN+rVV10 single point with band energies (12 atoms, 3×3×3 k-mesh, bands at 11 k-points): 6 s on 4 vCPUs (AMD EPYC).", "r²SCAN+rVV10+SOC single point with band energies, 2 runs (12 atoms, 3×3×3 k-mesh): 6 s (bands at 9 k-points) and 6 s (with a search for the band edges over many further k-points) on 16 vCPUs (AMD EPYC).", "Together these used 11 vCPU-minutes."]}}